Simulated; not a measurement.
{"series": "XPS lines: C in place of O, in a stack of orthorhombic Hf₀.₅Zr₀.₅O₂ between TiN(111) electrodes with 5.6 more O per nm², by its depth", "what_changes": "its depth. The atom with the hole differs too, as each member says", "about": "These values are gathered from the members' own records, and the series may have further members that aren't given here. A pair of members is compared in the methods that have both. The methods disagree on it if two put it in opposite orders, each by more than any stated margin, and it's otherwise too close to tell if one is within that margin. Signs are counted likewise. A percentage is null where the mean size is within the margin. Agreement between methods doesn't show that they're right.", "quantities": [{"quantity": "the added atom's C 1s binding energy from the Fermi level, in eV", "methods_and_checks": ["XPS binding energies by ΔSCF in VASP 6.6.1, with plane waves to 420 eV and PAW potentials, in the meta-GGA r²SCAN, the meta-GGA LAK and the GGA PBEsol, each self-consistent. A binding energy is the total energy with one core electron taken from one atom, less the ground state's, with the atoms held. The valence electrons relax about the hole. The hole is spherical and has no spin, and the other core electrons are frozen, so there are no multiplets, spin–orbit splittings, satellites or widths. The structures were relaxed beforehand in our DFT code's r²SCAN. The runs have the one k-point (¼, ¼, 0), 0.2 eV of Gaussian smearing and no spin. The electron goes to the Fermi level, so the cell stays neutral. The hole's periodic images are removed by this study's own model of a Gaussian charge between grounded plates, with the oxide's calculated optical permittivity. The metal's electrons screen the hole, partly on its own atom, whose gain is counted in the bands within about 1 eV of the Fermi level. Holes are made only in the metal and within about 5.5 Å of it, since in so small a cell a further one and its images can pull the oxide's conduction band down to the Fermi level. The defect has the lowest form that a search found near its site, from starts that were built by rule or proposed by learned potentials. It's named as it was built, and its bonds show what it became. Only a few of the added and near atoms have a hole. Most near ones were picked for a bond to an added atom or for the largest change of their potential in our DFT code, so they aren't typical. The Fermi level sets its charge. Its own images are removed by that model too, with the static permittivity and a charge that is fitted to the far atoms' levels. Each binding energy is calculated as a difference from the same line in a gas, and put on an absolute scale by the measured C 1s at 290.91 eV in CH₄ (as given in Huang, J. Chem. Theory Comput., 20, 7990, 2024). A shift uses no measured value. Against measurements, this study's HSE06 values (r²SCAN's at metals) were off on average by 0.32 eV (28.4%) in 55 shifts of atoms at interfaces or defects (with the right sign in 50 of the 51 of 0.3 eV or more), 0.33 eV (12.1%) in 16 shifts between layers (with the right sign in 16 of the 16 of 0.3 eV or more) and 0.42 eV (42% of a typical shift of 1 eV) in 38 lines counted from another element's or from a metal's Fermi level. Our marks are 25% with nine right signs in ten for each of the first two groups, and 0.5 eV for the third. By those, the first misses. Without GeO₂'s values, whose miss led us to change Ge's PAW file, the first group was 0.29 eV (26.6%) off, and the first misses. 49 more measured values have no calculated one. A measured peak's assignment to a bonding is itself often inferred, and some were measured on another shell, as Ga's and Ge's 3d. As a test of the frozen core, HSE06's shifts between gas molecules were set against all-electron ΔSCF in PySCF: C 1s was, on average over 6 shifts, 0.09 eV (2%) off, mostly too large. Each value is one atom's, in one small model, and atoms of one bonding differ by a few tenths of an eV in a glass. The core is frozen but for the hole."], "members": [{"member": "C in place of O (built at O146), 1.4 Å outside the electrode's outer plane at interface 1: C375, added, with bonds to three Ti and two Hf", "r²SCAN": 282.13, "LAK": 282.1, "PBEsol": 282.46}, {"member": "C in place of O (built at O351), 1.4 Å outside the electrode's outer plane at interface 2: C375, added, with bonds to three Ti and two Zr", "r²SCAN": 282.08, "LAK": 282.03, "PBEsol": 282.45}], "agreement": {"margin": 0.1, "all methods": {"on_each_member's_sign": {"agree": 2, "disagree": 0}, "on_each_pair's_order": {"agree": 0, "disagree": 0, "too_close_to_tell": 1}}, "LAK against r²SCAN": {"on_each_member's_sign": {"agree": 2, "disagree": 0}, "on_each_pair's_order": {"agree": 0, "disagree": 0, "too_close_to_tell": 1}, "mean_difference": -0.04, "mean_absolute_difference_as_percent_of_the_mean_size": 0.0, "mean_absolute_difference_in_changes_between_members_as_percent_of_their_mean_size": null}, "PBEsol against r²SCAN": {"on_each_member's_sign": {"agree": 2, "disagree": 0}, "on_each_pair's_order": {"agree": 0, "disagree": 0, "too_close_to_tell": 1}, "mean_difference": 0.35, "mean_absolute_difference_as_percent_of_the_mean_size": 0.1, "mean_absolute_difference_in_changes_between_members_as_percent_of_their_mean_size": null}}}, {"quantity": "the change that the defect makes in an atom's Ti 2p binding energy, in eV", "methods_and_checks": ["XPS binding energies by ΔSCF in VASP 6.6.1, with plane waves to 420 eV and PAW potentials, in the meta-GGA r²SCAN, the meta-GGA LAK and the GGA PBEsol, each self-consistent. A binding energy is the total energy with one core electron taken from one atom, less the ground state's, with the atoms held. The valence electrons relax about the hole. The hole is spherical and has no spin, and the other core electrons are frozen, so there are no multiplets, spin–orbit splittings, satellites or widths. The structures were relaxed beforehand in our DFT code's r²SCAN. The runs have the one k-point (¼, ¼, 0), 0.2 eV of Gaussian smearing and no spin. The electron goes to the Fermi level, so the cell stays neutral. The hole's periodic images are removed by this study's own model of a Gaussian charge between grounded plates, with the oxide's calculated optical permittivity. The metal's electrons screen the hole, partly on its own atom, whose gain is counted in the bands within about 1 eV of the Fermi level. Holes are made only in the metal and within about 5.5 Å of it, since in so small a cell a further one and its images can pull the oxide's conduction band down to the Fermi level. The defect has the lowest form that a search found near its site, from starts that were built by rule or proposed by learned potentials. It's named as it was built, and its bonds show what it became. Only a few of the added and near atoms have a hole. Most near ones were picked for a bond to an added atom or for the largest change of their potential in our DFT code, so they aren't typical. The Fermi level sets its charge. Its own images are removed by that model too, with the static permittivity and a charge that is fitted to the far atoms' levels. Each binding energy is calculated as a difference from the same line in a gas, and put on an absolute scale by the measured Ti 2p₃/₂ at 465.4 eV in TiCl₄ (as given in Kahk, Faraday Discuss., 236, 364, 2022). A shift uses no measured value. Against measurements, this study's HSE06 values (r²SCAN's at metals) were off on average by 0.32 eV (28.4%) in 55 shifts of atoms at interfaces or defects (with the right sign in 50 of the 51 of 0.3 eV or more), 0.33 eV (12.1%) in 16 shifts between layers (with the right sign in 16 of the 16 of 0.3 eV or more) and 0.42 eV (42% of a typical shift of 1 eV) in 38 lines counted from another element's or from a metal's Fermi level. Our marks are 25% with nine right signs in ten for each of the first two groups, and 0.5 eV for the third. By those, the first misses. Without GeO₂'s values, whose miss led us to change Ge's PAW file, the first group was 0.29 eV (26.6%) off, and the first misses. 49 more measured values have no calculated one. A measured peak's assignment to a bonding is itself often inferred, and some were measured on another shell, as Ga's and Ge's 3d. As a test of the frozen core, HSE06's shifts between gas molecules were set against all-electron ΔSCF in PySCF: Ti 2p was, in one shift, 0.29 eV (7%) too large. Each value is one atom's, in one small model, and atoms of one bonding differ by a few tenths of an eV in a glass. The core is frozen but for the hole."], "members": [{"member": "C in place of O (built at O146), 1.4 Å outside the electrode's outer plane at interface 1: Ti127, bonded to the added C, with bonds to three N, two O and one C", "r²SCAN": -0.08, "LAK": -0.06, "PBEsol": -0.12}, {"member": "C in place of O (built at O351), 1.4 Å outside the electrode's outer plane at interface 2: Ti11, bonded to the added C, with bonds to three N, two O and one C", "r²SCAN": -0.02, "LAK": 0.01, "PBEsol": -0.07}], "agreement": {"margin": 0.1, "all methods": {"on_each_member's_sign": {"agree": 0, "disagree": 0, "too_close_to_tell": 2}, "on_each_pair's_order": {"agree": 0, "disagree": 0, "too_close_to_tell": 1}}, "LAK against r²SCAN": {"on_each_member's_sign": {"agree": 0, "disagree": 0, "too_close_to_tell": 2}, "on_each_pair's_order": {"agree": 0, "disagree": 0, "too_close_to_tell": 1}, "mean_difference": 0.025, "mean_absolute_difference_as_percent_of_the_mean_size": null, "mean_absolute_difference_in_changes_between_members_as_percent_of_their_mean_size": null}, "PBEsol against r²SCAN": {"on_each_member's_sign": {"agree": 0, "disagree": 0, "too_close_to_tell": 2}, "on_each_pair's_order": {"agree": 0, "disagree": 0, "too_close_to_tell": 1}, "mean_difference": -0.045, "mean_absolute_difference_as_percent_of_the_mean_size": null, "mean_absolute_difference_in_changes_between_members_as_percent_of_their_mean_size": null}}}]}